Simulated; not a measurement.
{"formula": "Pd2InAl", "space_group": "P2_1", "property": "relaxed structure and formation energy", "method": {"name": "r²SCAN", "program": "dft", "known_error": "On alloys and other crystals with few anions or none in our tests, it missed measured formation enthalpies by 0.05 eV per atom and volumes by 1.5% on average. Its competing phases and elements may have used any of our builds. Put on one zero, their energies agreed within 0.13 meV per atom in nine of ten, but about one magnetic run in fifty ended in another state."}, "notes": ["A learned potential took the relaxation's first steps, and DFT finished it. No distortion of lower symmetry was looked for, except any that an order of spins or orbitals brings, so the crystal may be unstable against one.", "The hull is built from a list of measured and predicted phases of these elements, in the same method. Most of those were relaxed by a learned potential and then loosely by DFT, which in a few left the potential's cell as it was.", "In our tests the cohesive energies of 22 transition metals missed by 0.4 eV per atom on average, and a compound carries its elements' errors in proportion.", "The states at the Fermi level are averaged over about 0.1 eV.", "A label such as Pd1 counts that element's sites, in the structure's order.", "The formation energy is relative to fcc Pd (ferromagnetic in r²SCAN, unlike the real metal; the moments lower that metal by about 10 meV per Pd atom), tetragonal In and fcc Al."], "structure": {"cell": {"a": 5.047, "b": 5.063, "c": 5.076, "beta": 91.92}, "sites": [["Pd", "2a", 0.1354, 0, 0.3783], ["Pd", "2a", 0.3443, 0.7158, 0.9078], ["In", "2a", 0.3435, 0.5055, 0.4076], ["Al", "2a", 0.1566, 0.1965, 0.9119]], "relaxed_in": "r²SCAN", "before_relaxation": {"source": "a calculated one from the Open Quantum Materials Database", "space_group": "P2_1", "cell": {"a": 5.084, "b": 5.095, "c": 5.118, "beta": 91.82}, "sites": [["Pd", "2a", 0.1332, 0, 0.3755], ["Pd", "2a", 0.3436, 0.717, 0.9078], ["In", "2a", 0.3445, 0.507, 0.4078], ["Al", "2a", 0.1575, 0.1966, 0.912]]}}, "values": {"formation_energy_eV_per_atom": -0.694, "energy_above_hull_meV_per_atom": 55, "cohesive_energy_eV_per_atom": 4.24, "band_gap_eV": 0.0, "states_at_fermi_level_per_eV_per_atom": 0.29, "unenhanced_sommerfeld_coefficient_mJ_per_K2_per_mol_of_atoms": 0.69, "density_g_per_cm3": 9.09, "volume_Å3_per_atom": 16.2, "magnetic_order": "none", "dimensions_of_bonding": 3, "is_polar": true, "nearest_neighbours_Å": {"Pd–Al": 2.56, "Pd–In": 2.68}, "neighbours": {"Pd1": "3 Al (1 at 2.56, 1 at 2.57 and 1 at 2.88 Å), 4 In at 2.68 to 2.81 Å and 6 Pd at 2.99 to 3.23 Å", "Pd2": "4 Al at 2.61 to 2.79 Å, 3 In (1 at 2.71 and 2 at 2.75 Å) and 6 Pd at 2.99 to 3.23 Å", "In": "7 Pd at 2.68 to 2.81 Å, 4 Al at 3.08 to 3.19 Å and 2 In at 3.11 Å", "Al": "7 Pd at 2.56 to 2.88 Å, 4 In at 3.08 to 3.19 Å and 2 Al at 3.13 Å"}, "lowest_mixture_of_other_formulas": [{"formula": "PdAl", "space_group": "P2_13", "share_of_atoms": 0.5, "formation_energy_eV_per_atom": -0.926, "structure_is_from": "the Materials Project"}, {"formula": "Pd13In9", "space_group": "P-3m1", "share_of_atoms": 0.262, "formation_energy_eV_per_atom": -0.588, "structure_is_by_analogy": true}, {"formula": "Pd2In3", "space_group": "P-3m1", "share_of_atoms": 0.238, "formation_energy_eV_per_atom": -0.556, "structure_is_from": "the Materials Project"}], "energy_above_that_mixture_meV_per_atom": 55}, "notes_on_the_results": {"notes": ["Another structure of this formula, one from Alexandria in space group P4/mmm, lies 41 meV per atom below the crystal. That structure has a formation energy of −0.735 eV per atom and 15.8 Å³ per atom, and is listed with 4 atoms in its primitive cell. On its own mesh of k-points, that structure's gap is zero in r²SCAN.", "No lower state came from starting with parallel spins.", "Its electrons could fill whole bands, but these overlap the next by at least 1.78 eV."]}, "run_times": {"relaxation_and_ground_state": ["The learned potential PET-MAD, first guess at the structure, which DFT may not use (8 atoms): 12 s on 4 vCPUs (AMD EPYC).", "r²SCAN single point, 4 runs (8 atoms): from 9 s (250 k-points, light settings) to 25 s (90 k-points, spin-polarised) on 4 vCPUs (AMD EPYC), summing to 75 s.", "r²SCAN single point (8 atoms, 686 k-points): 12 s on 16 vCPUs (AMD EPYC).", "r²SCAN relaxation (8 atoms, 288 k-points, 5 steps): 11 s on 16 vCPUs (AMD EPYC).", "r²SCAN single point with band energies (8 atoms, 360 k-points, bands at 491 k-points): 18 s on 16 vCPUs (AMD EPYC).", "Together these used 17 vCPU-minutes."]}}